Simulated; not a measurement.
{"formula": "Li2Cr2O7·2H2O", "space_group": "C2/c", "property": "electronic permittivity and Born charges", "method": {"name": "HSE06 perturbation theory, with the ions held, on the structure from r²SCAN", "program": "dft", "known_error": "In our tests of HSE06 on 19 crystals without moments, the electronic permittivity was typically 2% from the measured one, and at worst 35% too low, but no tested crystal was molecular or hydrogen-bonded."}, "notes": ["The indices and the reflectance, at normal incidence, hold well below the gap and above the vibrations, and the polarisability is by Clausius and Mossotti's relation. A single permittivity is a mean over directions, and the single index and the reflectance follow from the mean electronic permittivity. The principal indices are listed lowest first, and the birefringence is their spread.", "Tensors have x along a and y in the plane of a and b, and a Born tensor is that of the atom at its site's listed position, with a row for each direction of the field. An element's sites are numbered in the structure's order.", "The structure's stability wasn't tested in HSE06.", "The remaining notes are on the crystal's structure and ground state.", "In a chromate or an alkali metal's vanadate, the gap in r²SCAN can be too wide, as four were by 15 to 23% in our tests."], "caution": "The crystal's structure or ground state is in some doubt; see the notes after the results.", "structure": {"cell": {"a": 7.443, "b": 7.714, "c": 12.672, "beta": 95.91}, "sites": [["Li", "4c", 0.25, 0.25, 0], ["Li", "4e", 0, 0.7333, 0.25], ["Cr", "8f", 0.1283, 0.366, 0.3602], ["O", "4e", 0, 0.4645, 0.25], ["O", "8f", 0.0053, 0.298, 0.0584], ["O", "8f", 0.1027, 0.1164, 0.8697], ["O", "8f", 0.2456, 0.208, 0.3192], ["O", "8f", 0.2388, 0.0125, 0.0861], ["H", "8f", 0.0025, 0.0671, 0.6013], ["H", "8f", 0.1706, 0.0143, 0.8513]], "relaxed_in": "r²SCAN", "starting_structure": "a calculated one from the Materials Project"}, "values": {"electronic_permittivity": 2.82, "refractive_index": 1.68, "principal_refractive_indices": [1.662, 1.663, 1.716], "birefringence": 0.054, "reflectance_below_the_gap": 0.064, "electronic_polarisability_Å3_per_formula_unit": 16.3, "electronic_permittivity_tensor": [[2.9, 0, 0.08], [0, 2.76, 0], [0.08, 0, 2.81]], "born_charges_e": [{"site": "Li1", "mean": 1.46, "tensor": [[1.43, -0.3, 0.08], [-0.07, 1.5, -0.05], [-0.46, -0.16, 1.43]]}, {"site": "Li2", "mean": 1.17, "tensor": [[1.34, 0, -0.31], [0, 1.23, 0], [-0.18, 0, 0.95]]}, {"site": "Cr", "mean": 3.13, "tensor": [[3.16, -0.17, 0.39], [0.1, 2.76, 0.07], [0.4, -0.51, 3.48]]}, {"site": "O1", "mean": -1.85, "tensor": [[-1.47, 0, -1.57], [0, -0.97, 0], [-1.56, 0, -3.12]]}, {"site": "O2", "mean": -1.14, "tensor": [[-1.49, 0.38, 0.72], [0.4, -0.61, -0.42], [0.87, -0.45, -1.34]]}, {"site": "O3", "mean": -1.06, "tensor": [[-1.21, 0.03, 0.02], [0.29, -0.98, -0.08], [-0.01, -0.03, -0.99]]}, {"site": "O4", "mean": -1.15, "tensor": [[-1.13, 0.77, 0.37], [0.76, -1.65, -0.38], [0.24, -0.24, -0.68]]}, {"site": "O5", "mean": -1.28, "tensor": [[-1.38, 0.78, -0.56], [0.8, -1.56, 0.54], [-0.49, 0.5, -0.91]]}, {"site": "H1", "mean": 0.57, "tensor": [[1.0, -0.05, -0.05], [0.2, 0.27, -0.05], [0.13, -0.13, 0.43]]}, {"site": "H2", "mean": 0.55, "tensor": [[0.41, 0.01, 0], [-0.25, 0.89, 0.1], [-0.03, 0.01, 0.37]]}]}, "ground_state": {"method": "r²SCAN", "program": "dft", "energy_above_hull_meV_per_atom": 0, "magnetic_order": "none"}, "notes_on_the_results": {"notes": ["The remaining notes are on the crystal's structure and ground state.", "Learned potentials relaxed some other structures of this formula and put them higher, and DFT didn't calculate them, so one may still be lower."]}, "run_times": {"this_property": ["HSE06 single point (34 atoms, 9 k-points): 20 s on 16 vCPUs (Intel Xeon).", "HSE06 DFPT permittivity and Born charges with their ground state (34 atoms, 9 k-points, further k-points of its own for the field's response): 2.1 min on 16 vCPUs (Intel Xeon).", "Together these used 39 vCPU-minutes."]}}